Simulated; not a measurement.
{"formula": "Co3Ge", "space_group": "Pm-3m", "property": "Bader charges", "method": {"name": "r²SCAN, with Bader's analysis of the density", "program": "our DFT code", "known_error": "In our tests on over 100 crystals, our DFT code's and VASP's mean charges of an element differed by 0.01 e in the median, and by about 0.3 e at most, in perchlorates, where our DFT code's match a calculation with all the electrons."}, "notes": ["A Bader charge is not an oxidation state: in a salt it's usually smaller, and in an alloy it also counts how the atoms share the space.", "Our own script averages the atoms' charges, and gives any maximum of the density on a bond between two like atoms of a non-metal or metalloid to those atoms.", "Electrons between the atoms, as in an electride, count as an atom's unless the density has a maximum there.", "The remaining notes are on the crystal's structure and ground state.", "r²SCAN puts the magnetic metals Cr, Fe and Co too low in energy beside many of their compounds, so one that has been made can seem unstable, most of all where that element is among its competing phases.", "r²SCAN can give a metal moments that are too large, or that the real one lacks, and can choose the wrong order."], "values": {"mean_charges_e": {"Co": 0.04, "Ge": -0.11}, "mean_basin_volumes_Å3": {"Co": 11.0, "Ge": 13.5}}, "structure": {"cell": {"a": 3.594}, "sites": [["Co", "3c", 0, 0.5, 0.5], ["Ge", "1a", 0, 0, 0]], "relaxed_in": "r²SCAN", "starting_structure": "a calculated one from the Open Quantum Materials Database"}, "ground_state": {"method": "r²SCAN", "program": "our DFT code", "energy_above_hull_meV_per_atom": 111, "magnetic_order": "ferromagnetic"}, "notes_on_the_results": {"notes": ["The remaining notes are on the crystal's structure and ground state.", "Another structure of this formula, one built by analogy with a form of Fe₃Ge, in space group Fm-3m, lies 77 meV per atom below the crystal."]}, "run_times": {"this_property": ["Our DFT code, r²SCAN single point with Bader charges (4 atoms, 5,488 k-points, spin-polarised): 58 s on 4 vCPUs (Intel Xeon)."]}}